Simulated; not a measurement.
{"formula": "Sr2CoIr2", "space_group": "Immm", "property": "magnetic ground state among collinear orders", "method": {"name": "r²SCAN", "program": "dft", "known_error": "On metals of V to Ni other than oxides and halides in our tests, it told rightly whether a magnet has a net moment or is an antiferromagnet in 82 of 96, made strong magnets' net moments 14% too large on average, and gave moments to 13 of 22 that have no magnetic order. Its competing phases and elements may have used any of our builds. Put on one zero, their energies agreed within 0.13 meV per atom in nine of ten, but about one magnetic run in fifty ended in another state."}, "notes": ["The moments are spins alone, and a site's is that within a sphere whose radius is about 0.4 of its atom's shortest bond.", "The values with spin–orbit coupling rest on a further run, with no atom moved and the spins started along c. All the others leave it out.", "r²SCAN puts the magnetic metals Cr, Fe and Co too low in energy beside many of their compounds, so one that has been made can seem unstable, most of all where that element is among its competing phases.", "Plain r²SCAN's moments in the antiferromagnetic metals that we tested were about right where the measured ones are large, but 1 to 2 μB too high where those are about 2 μB or less. Plain r²SCAN also gives moments, small or large, to many metals that have no magnetic order."], "caution": "Some of these results are doubtful; see the notes after them.", "structure": {"cell": {"a": 4.358, "b": 5.183, "c": 9.811}, "sites": [["Sr", "4i", 0, 0, 0.3053], ["Co", "2b", 0, 0.5, 0.5], ["Ir", "4g", 0, 0.2582, 0]], "relaxed_in": "r²SCAN", "starting_structure": "a calculated one from the Alexandria database"}, "values": {"magnetic_order": "antiferromagnetic", "kind_of_order_is_decided_in_this_method": true, "net_moment_μB_per_formula_unit": 0.0, "site_moments_μB": {"Co": [1.95, -1.95]}, "with_spin_orbit": {"sizes_of_spin_moments_μB": {"Co": 1.95}}, "without_it_on_the_same_k_points": {"sizes_of_spin_moments_μB": {"Co": 1.95}}, "list_of_orders": [{"order": "the ground state's order (spins opposed in all of the Co–Co pairs at 4.39 Å, all at 5.16 Å and half at 5.97 Å)", "energy_meV_per_magnetic_atom": -40}, {"order": "spins opposed in none of the Co–Co pairs at 4.39 Å, none at 5.16 Å and all at 5.97 Å", "energy_meV_per_magnetic_atom": -18.8}, {"order": "spins opposed in all of the Co–Co pairs at 4.39 Å, none at 5.16 Å and half at 5.97 Å", "energy_meV_per_magnetic_atom": -12.3}, {"order": "parallel spins", "energy_meV_per_magnetic_atom": 0}]}, "ground_state": {"method": "r²SCAN", "program": "dft", "energy_above_hull_meV_per_atom": 77}, "notes_on_the_results": {"notes": ["By their coarse meshes of k-points, the list's energies can be several meV off.", "Spins are opposed in all of the Co–Co pairs at 4.36 Å and in all at 5.18 Å. The spins form alternating (110) layers, 3.3 Å apart.", "This is the lowest state found from six collinear starts. The list's distances and energies, per Co, are from rougher runs with fewer k-points, on the structure relaxed from parallel spins. With the two compared states relaxed and with the full k-points, this state lies 38 meV per Co below parallel spins. The list leaves out further states, from +33 up."]}}